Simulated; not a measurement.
{"formula": "Li6Np2O7", "space_group": "P-1", "property": "band gap", "method": {"name": "HSE06, without phonons or spin–orbit coupling", "program": "dft", "known_error": "We have no test on such magnets, and in our tests on four magnetic dioxides of actinides HSE06 missed the measured gap by 0.3 eV on average."}, "notes": ["Whether the gap is direct is judged in the zone of the magnetic cell, which is twice as large as the crystal's primitive cell and folds its bands.", "Spin–orbit coupling, which is left out, splits a partly filled f shell, and may change this gap markedly.", "The remaining notes are on the crystal's structure and ground state.", "A partly filled 5f shell has several states in r²SCAN, and a calculation can end in one that is up to 0.1 eV per atom above the lowest, with another gap and another ranking of the magnetic orders.", "The ground state's moments on neptunium are the spins alone, without the orbital moments that spin–orbit coupling brings. The real moments on neptunium, and their order, may be quite different, or they may vanish.", "r²SCAN puts the filled 5f levels of neptunium too high and the empty ones too low, so the real gap may be much wider than r²SCAN's, as it was by 1.5 to 2 eV in our tests of three dioxides.", "r²SCAN can choose the wrong magnetic order, or give one to a crystal that really has none."], "caution": "The crystal's structure or ground state is in some doubt; see the notes after the results.", "structure": {"cell": {"a": 5.969, "b": 5.638, "c": 5.961, "alpha": 67.38, "beta": 86.8, "gamma": 85.64}, "sites": [["Li", "2i", 0.1288, 0.4211, 0.6611], ["Li", "2i", 0.1692, 0.2021, 0.1676], ["Li", "2i", 0.535, 0.7692, 0.5689], ["Np", "2i", 0.3302, 0.7443, 0.0571], ["O", "1a", 0, 0, 0], ["O", "2i", 0.1752, 0.429, 0.3395], ["O", "2i", 0.3475, 0.5063, 0.8275], ["O", "2i", 0.4496, -0.0085, 0.2489]], "relaxed_in": "r²SCAN", "starting_structure": "a calculated one from the Open Quantum Materials Database"}, "values": {"band_gap_eV": 3.42, "gap_type": "indirect", "least_direct_gap_eV": 3.49, "band_gap_with_spin_orbit_eV": null}, "ground_state": {"method": "r²SCAN", "program": "dft", "energy_above_hull_meV_per_atom": 32, "band_gap_eV": 1.34, "band_gap_with_spin_orbit_eV": 1.22, "magnetic_order": "antiferromagnetic"}, "notes_on_the_results": {"notes": ["HSE06 with spin–orbit coupling isn't set up here for magnets. The change that the coupling makes in r²SCAN would leave a gap of 3.30 eV, but what it does to this partly filled shell there needn't hold in HSE06.", "The remaining notes are on the crystal's structure and ground state.", "The crystal's relaxation moved far from the starting structure."]}, "run_times": {"this_property": ["HSE06 single point with band energies, 2 runs (30 atoms, 24 k-points, bands at 5 k-points, spin-polarised): 18 to 23 min each on 16 vCPUs (Intel Xeon).", "PBEsol+U single point, 2 runs (30 atoms, 12 k-points, spin-polarised): 29 s to 4.1 min each on 4 vCPUs (Intel Xeon).", "PBEsol+U search for the lowest filling of the orbitals (30 atoms, 12 k-points, spin-polarised, light settings): 8.4 min on 4 vCPUs (Intel Xeon).", "Together these used 12 vCPU-hours."]}}